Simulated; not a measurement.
{"formula": "Ca2RhGe2", "space_group": "P4/mbm", "property": "electric field gradients and quadrupole couplings", "method": {"name": "r²SCAN", "program": "dft", "known_error": "In our tests on 74 crystals, 83 quadrupole couplings of various elements lay typically 10% from the measured ones, and within 25% four times in five, though small ones can be far off."}, "notes": ["The gradients are for atoms at rest. Vzz is the tensor's principal value of largest size. A coupling is the size of eQVzz/h, for the isotope's tabulated quadrupole moment Q (Stone, IAEA, INDC(NDS)-0833, 2021)."], "caution": "Some of these results are doubtful; see the notes after them.", "values": {"sites": {"Ca": {"Vzz_1e21_V_per_m2": -1.64, "asymmetry": 0.42, "Vzz_axis": "along c", "isotope": "43Ca", "quadrupole_coupling_size_MHz": 1.62, "highest_NQR_line_MHz": 0.341}, "Rh": {"Vzz_1e21_V_per_m2": 8.06, "asymmetry": 0.0}, "Ge": {"Vzz_1e21_V_per_m2": 5.43, "asymmetry": 0.23, "isotope": "73Ge", "quadrupole_coupling_size_MHz": 25.7, "highest_NQR_line_MHz": 4.27}}}, "structure": {"cell": {"a": 6.716, "c": 4.555}, "sites": [["Ca", "4g", 0.1754, 0.6754, 0], ["Rh", "2b", 0, 0, 0.5], ["Ge", "4h", 0.3651, 0.8651, 0.5]], "relaxed_in": "r²SCAN", "starting_structure": "a calculated one from the Alexandria database"}, "ground_state": {"method": "r²SCAN", "program": "dft", "energy_above_hull_meV_per_atom": 92, "magnetic_order": "none"}, "notes_on_the_results": {"notes": ["At Rh and Ge, a coarser mesh of k-points may change the gradient by up to a quarter, or by 0.04 × 10²¹ V/m² where it is small.", "The remaining notes are on the crystal's structure and ground state.", "Another structure of this formula, one from OQMD in space group C2/m, lies 83 meV per atom below the crystal."]}, "run_times": {"this_property": ["r²SCAN single point with electric field gradients (10 atoms, 1,944 k-points): 21 s on 16 vCPUs (Intel Xeon).", "r²SCAN single point with electric field gradients (10 atoms, 882 k-points): 43 s on 4 vCPUs (Intel Xeon).", "Together these used 8.5 vCPU-minutes."]}}